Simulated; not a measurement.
{"formula": "Sc2MgPd4Ga", "space_group": "P4/mmm", "property": "optical response and colour of a metal", "method": {"name": "r²SCAN", "program": "dft", "known_error": "In our tests on 21 metals, its reflectance near 633 nm missed the measured one by 4 percentage points in the median, but by 19 to 28 in copper, TiN and AuAl₂, and in an earlier test by 38 in VN."}, "notes": ["The spectrum is that of independent particles, without local fields or spin–orbit coupling. The free electrons' damping isn't calculated, but taken as 0.1 eV. The transitions between bands are smeared by 0.1 eV, and their lifetimes, which would smooth peaks and dips, are left out.", "A reflectance is a flat surface's at normal incidence, and the colour is that of its mirror reflection in daylight. They and ε are means over polarisations. The film is free-standing and has that mean ε, and the sunlight is AM1.5G. The sphere is far smaller than the wavelength, and a value for a range is a mean over photon energy. The dip is the lowest clear local minimum from 390 to 750 nm, and its place is only rough.", "The lowest plasmon is taken as the first energy at which ε₁ rises through zero with an ε₂ under 2, or under 5 if that zero is sharp. The strongest peak of energy loss can lie far higher. Over 8 eV ε₁ often grazes zero, so the plasmon can be many eV wide, and another zero could have counted. Its energy hasn't been tested against measurement."], "structure": {"cell": {"a": 4.526, "c": 6.391}, "sites": [["Sc", "1a", 0, 0, 0], ["Sc", "1d", 0.5, 0.5, 0.5], ["Mg", "1b", 0, 0, 0.5], ["Pd", "4i", 0, 0.5, 0.2442], ["Ga", "1c", 0.5, 0.5, 0]], "relaxed_in": "r²SCAN", "starting_structure": "a calculated one from the Open Quantum Materials Database"}, "values": {"unscreened_plasma_energy_of_free_electrons_eV": 5.74, "least_unscreened_plasma_energy_over_polarisations_eV": 5.63, "polarisation_of_plasmon_and_onset": "none, as they are those of the mean ε", "lowest_plasmon_eV": 12.05, "interband_onset_eV": null, "reflectance_percent": {"450 nm": 34, "550 nm": 41, "633 nm": 47, "650 nm": 51}, "permittivity_at_633_nm": {"ε1": -2.8, "ε2": 6.5}, "dip_in_reflectance": {"wavelength_nm": 460, "reflectance_percent": 34}, "interband_ε2": {"0.5 eV": 56, "0.75 eV": 37, "1 eV": 25, "1.25 eV": 12, "1.5 eV": 6.5, "2 eV": 6.6, "3 eV": 8.6, "5 eV": 9.2}, "plasmonic_quality_−ε1/ε2_at_633_nm": 0.42, "colour_CIELAB": {"L*": 70, "a*": 4, "b*": 9, "C*": 10}, "sunlight_absorbed_by_an_opaque_piece_percent": 36, "daylight_through_a_10_nm_film_percent": 49, "width_of_hyperbolic_range_eV": 0.0, "absorption_of_a_small_sphere_in_water_um2_per_um3": {"400 to 700 nm": 27, "700 to 1350 nm": 5.2}, "mean_interband_ε2_from_800_to_2500_nm": 24}, "ground_state": {"method": "r²SCAN", "program": "dft", "energy_above_hull_meV_per_atom": 15, "magnetic_order": "none"}, "notes_on_the_results": {"notes": ["The free electrons' plasma energy is 5.74 eV (5.8 across c and 5.6 along c). The mean ε₁ first rises through zero at 2.39 eV, but with an ε₂ of 7.2 that is too damped to count as a plasmon. The lowest zero that is sharp, or has little loss, is the plasmon at 12.05 eV.", "Up to 8 eV, the mean ε₂ of the transitions between bands has local peaks of 11 at 4.0 eV and 11 at 5.2 eV. It is already over 1 at 0.3 eV, the lowest energy that is looked at, so no onset is given. A clear window, in which it stays under 1 just above the plasmon, is looked for only where the plasmon lies under 5 eV.", "At 633 nm, depending on the polarisation, it reflects 46% across c and 49% along c, a contrast of 3 points.", "Between 0.5 and 5 eV, a small sphere of it in water absorbs with its most prominent peak at 1.88 eV, where its cross-section for each volume is 34 μm² per μm³ and ε is −4.1 + 5.8i for the polarisation that absorbs most. By 5 eV that cross-section has risen further, to 48. The sphere's plasmon needs ε₁ near −3.5 and a small ε₂.", "From 4.14 eV to 4.58 eV, ε₁ is negative for one polarisation and positive for another. But to count as hyperbolic it has to be larger in size than ε₂ in both, and no such range is 0.05 eV wide. Within that stretch it comes nearest at 4.36 eV, where ε is −0.78 + 9.4i across c and 0.56 + 9.0i along c."]}, "run_times": {"this_property": ["r²SCAN single point with independent-particle optics (8 atoms, 490 k-points, 245-point k-mesh for the optics, 131 bands, k·p interpolation between the k-points): 75 s on 4 vCPUs (AMD EPYC)."]}}